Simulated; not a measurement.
{"formula": "ScAu2Zn", "space_group": "P4/mmm", "property": "electric field gradients and quadrupole couplings", "method": {"name": "r²SCAN", "program": "dft", "known_error": "These runs use's own PAW data, which differ from the ground state's."}, "notes": ["The gradients are for atoms at rest. Vzz is the tensor's principal value of largest size. A coupling is the size of eQVzz/h, for the isotope's tabulated quadrupole moment Q (Stone, IAEA, INDC(NDS)-0833, 2021).", "Spin–orbit coupling is left out, which can move the gradients at and beside Au. In our tests it moved some heavy elements' by next to nothing, and Bi's in Bi₂Se₃ by over half."], "caution": "Some of these results are doubtful; see the notes after them.", "values": {"sites": {"Sc": {"Vzz_1e21_V_per_m2": -0.48, "asymmetry": 0.0, "isotope": "45Sc", "quadrupole_coupling_size_MHz": 2.57, "highest_NQR_line_MHz": 0.551}, "Au": {"Vzz_1e21_V_per_m2": -7.56, "asymmetry": 0.0, "Vzz_axis": "along c", "isotope": "197Au", "quadrupole_coupling_size_MHz": 100.0, "highest_NQR_line_MHz": 50.0}, "Zn": {"Vzz_1e21_V_per_m2": -0.58, "asymmetry": 0.0, "isotope": "67Zn", "quadrupole_coupling_size_MHz": 1.72, "highest_NQR_line_MHz": 0.515}}}, "structure": {"cell": {"a": 3.233, "c": 6.673}, "sites": [["Sc", "1a", 0, 0, 0], ["Au", "2h", 0.5, 0.5, 0.2668], ["Zn", "1b", 0, 0, 0.5]], "relaxed_in": "r²SCAN", "starting_structure": "a calculated one from the Alexandria database"}, "ground_state": {"method": "r²SCAN", "program": "dft", "energy_above_hull_meV_per_atom": 77, "magnetic_order": "none"}, "notes_on_the_results": {"notes": ["By Löwdin's projections in the DFT code, Au's d orbitals hold 9.68 electrons, and dxy + dx²−y² − (dxz + dyz)/2 − dz² is +0.01, with z along the axis of Vzz. These counts move charge from anions to cations, so they compare only between sites with like neighbours, and to about 0.03 electron. A positive imbalance makes Vzz more positive, but uneven p orbitals, which aren't counted, often outweigh it.", "The gradient at Au is less sure than the known error says. Those of linear gold(I) were 11 to 38% too small, and those of square-planar gold(III) up to 1.9 mm/s off, most of all where the measured one is near zero.", "At Sc and Zn, a coarser mesh of k-points may change the gradient by up to a quarter, or by 0.04 × 10²¹ V/m² where it is small.", "The remaining notes are on the crystal's structure and ground state.", "Another structure of this formula, one from the Materials Project in space group Fm-3m, lies 47 meV per atom below the crystal."]}, "run_times": {"this_property": ["r²SCAN single point with electric field gradients (4 atoms, 14,256 k-points): 41 s on 4 vCPUs (Intel Xeon).", "r²SCAN single point with electric field gradients on a coarser k-mesh as a check (4 atoms, 5,776 k-points): 78 s on 4 vCPUs (Intel Xeon).", "r²SCAN single point (4 atoms, 2,800 k-points): 46 s on 4 vCPUs (Intel Xeon).", "Together these used 11 vCPU-minutes."]}}